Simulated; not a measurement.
{"formula": "Sn(BF4)2", "space_group": "C2/m", "property": "infrared spectrum", "method": {"name": "r²SCAN+rVV10, from the harmonic vibrations at Γ and the Born charges, with the response to a field in r²SCAN", "program": "dft", "known_error": "In our tests of r²SCAN on 200 measured infrared and Raman lines of 41 crystals, half of the frequencies were within 1.6% and nine in ten within 7%, soft ones worst, but no intensity was compared with a measurement."}, "notes": ["By symmetry, the optical modes are 9Ag + 6Bg, seen in Raman spectra alone; and 6Au + 9Bu, seen in infrared spectra alone.", "Only a few kinds of bond are examined in naming a mode's motion, so it may also stretch others.", "The lines are at their harmonic, transverse frequencies, and a negative one is imaginary. Stability away from Γ wasn't calculated. Intensities are areas, averaged over directions and for a mole of the formula as it's written. A relative one has the largest as 100, and is null where symmetry forbids the line. Brackets give the direction of the field that is absorbed. Only the main shares of the kinetic energy are given.", "The values leave out spin–orbit coupling.", "The remaining notes are on the crystal's structure and ground state.", "The gap of a halide in r²SCAN+rVV10 is typically 25 to 35% too narrow, by our tests."], "caution": "Some of these results are doubtful; see the notes after them.", "structure": {"cell": {"a": 9.381, "b": 4.92, "c": 6.024, "beta": 113.25}, "sites": [["Sn", "2a", 0, 0, 0], ["B", "4i", 0.2057, 0, 0.6922], ["F", "4i", 0.1634, 0, 0.4424], ["F", "4i", 0.3686, 0, 0.8103], ["F", "8j", 0.1459, 0.2293, 0.7634]], "relaxed_in": "r²SCAN+rVV10", "starting_structure": "a calculated one from the Alexandria database"}, "values": {"infrared_active_lines": 15, "strongest_line_cm-1": null, "as_calculated_for_the_unstable_structure": {"strongest_line_cm-1": 1041, "its_intensity_km_per_mol": 2047, "total_intensity_km_per_mol": 5555, "highest_polar_longitudinal_frequency_cm-1": 1199, "lines": [{"frequency_cm-1": -77, "symmetry": "Au (∥ b)", "relative_intensity": 7, "raman_active": false, "kinetic_energy": "Sn 53%, F 41%"}, {"frequency_cm-1": 54, "symmetry": "Bu (⊥ b)", "relative_intensity": 16, "raman_active": false, "kinetic_energy": "Sn 59%, F 39%"}, {"frequency_cm-1": 77, "symmetry": "Bu (⊥ b)", "relative_intensity": 10, "raman_active": false, "kinetic_energy": "Sn 58%, F 39%"}, {"frequency_cm-1": 77, "symmetry": "Au (∥ b)", "relative_intensity": 0, "raman_active": false, "kinetic_energy": "F 95%", "motion": "turns BF₄ groups"}, {"frequency_cm-1": 87, "symmetry": "Bg", "relative_intensity": null, "raman_active": true, "kinetic_energy": "F 91%", "motion": "shifts BF₄ groups"}, {"frequency_cm-1": 109, "symmetry": "Au (∥ b)", "relative_intensity": 0, "raman_active": false, "kinetic_energy": "F 99%", "motion": "turns BF₄ groups"}, {"frequency_cm-1": 110, "symmetry": "Bg", "relative_intensity": null, "raman_active": true, "kinetic_energy": "F 100%", "motion": "turns BF₄ groups"}, {"frequency_cm-1": 111, "symmetry": "Ag", "relative_intensity": null, "raman_active": true, "kinetic_energy": "F 97%", "motion": "turns BF₄ groups"}, {"frequency_cm-1": 123, "symmetry": "Bu (⊥ b)", "relative_intensity": 0, "raman_active": false, "kinetic_energy": "F 99%", "motion": "turns BF₄ groups"}, {"frequency_cm-1": 150, "symmetry": "Bg", "relative_intensity": null, "raman_active": true, "kinetic_energy": "F 95%", "motion": "turns BF₄ groups"}, {"frequency_cm-1": 152, "symmetry": "Ag", "relative_intensity": null, "raman_active": true, "kinetic_energy": "F 90%", "motion": "shifts BF₄ groups"}, {"frequency_cm-1": 177, "symmetry": "Ag", "relative_intensity": null, "raman_active": true, "kinetic_energy": "F 90%", "motion": "shifts BF₄ groups"}, {"frequency_cm-1": 345, "symmetry": "Au (∥ b)", "relative_intensity": 0, "raman_active": false, "kinetic_energy": "F 100%", "motion": "bends BF₄ groups"}, {"frequency_cm-1": 350, "symmetry": "Bg", "relative_intensity": null, "raman_active": true, "kinetic_energy": "F 100%", "motion": "bends BF₄ groups"}, {"frequency_cm-1": 361, "symmetry": "Ag", "relative_intensity": null, "raman_active": true, "kinetic_energy": "F 100%", "motion": "bends BF₄ groups"}, {"frequency_cm-1": 365, "symmetry": "Bu (⊥ b)", "relative_intensity": 2, "raman_active": false, "kinetic_energy": "F 100%", "motion": "bends BF₄ groups"}, {"frequency_cm-1": 499, "symmetry": "Au (∥ b)", "relative_intensity": 4, "raman_active": false, "kinetic_energy": "F 92%", "motion": "bends BF₄ groups"}, {"frequency_cm-1": 502, "symmetry": "Bu (⊥ b)", "relative_intensity": 0, "raman_active": false, "kinetic_energy": "F 92%", "motion": "bends BF₄ groups"}, {"frequency_cm-1": 513, "symmetry": "Bg", "relative_intensity": null, "raman_active": true, "kinetic_energy": "F 93%", "motion": "bends BF₄ groups"}, {"frequency_cm-1": 526, "symmetry": "Ag", "relative_intensity": null, "raman_active": true, "kinetic_energy": "F 93%", "motion": "bends BF₄ groups"}, {"frequency_cm-1": 534, "symmetry": "Bu (⊥ b)", "relative_intensity": 3, "raman_active": false, "kinetic_energy": "F 90%", "motion": "bends BF₄ groups"}, {"frequency_cm-1": 548, "symmetry": "Ag", "relative_intensity": null, "raman_active": true, "kinetic_energy": "F 93%", "motion": "bends BF₄ groups"}, {"frequency_cm-1": 773, "symmetry": "Bu (⊥ b)", "relative_intensity": 0, "raman_active": false, "kinetic_energy": "F 100%", "motion": "stretches B–F symmetrically"}, {"frequency_cm-1": 780, "symmetry": "Ag", "relative_intensity": null, "raman_active": true, "kinetic_energy": "F 100%", "motion": "stretches B–F symmetrically"}, {"frequency_cm-1": 1011, "symmetry": "Bu (⊥ b)", "relative_intensity": 85, "raman_active": false, "kinetic_energy": "B 81%, F 19%", "motion": "stretches B–F antisymmetrically"}, {"frequency_cm-1": 1025, "symmetry": "Au (∥ b)", "relative_intensity": 43, "raman_active": false, "kinetic_energy": "B 78%, F 22%", "motion": "stretches B–F antisymmetrically"}, {"frequency_cm-1": 1028, "symmetry": "Ag", "relative_intensity": null, "raman_active": true, "kinetic_energy": "B 80%, F 20%", "motion": "stretches B–F antisymmetrically"}, {"frequency_cm-1": 1041, "symmetry": "Bu (⊥ b)", "relative_intensity": 100, "raman_active": false, "kinetic_energy": "B 81%, F 19%", "motion": "stretches B–F antisymmetrically"}, {"frequency_cm-1": 1045, "symmetry": "Bg", "relative_intensity": null, "raman_active": true, "kinetic_energy": "B 78%, F 22%", "motion": "stretches B–F antisymmetrically"}, {"frequency_cm-1": 1076, "symmetry": "Ag", "relative_intensity": null, "raman_active": true, "kinetic_energy": "B 82%, F 18%", "motion": "stretches B–F antisymmetrically"}]}}, "ground_state": {"method": "r²SCAN+rVV10", "program": "dft", "energy_above_hull_meV_per_atom": 0, "magnetic_order": "none"}, "notes_on_the_results": {"notes": ["The second strongest line, at 1011 cm⁻¹, is 85% as strong as the strongest, so a small error could make them change places. No line or strength counts as a value, since the structure is unstable.", "The Born charges, as means over directions and each element's atoms, are 3.42 for Sn, 2.52 for B and −1.06 for F. A line's dipole needn't follow from the mean Born charges, since their principal values run from 1.93 to 2.98 for B and from −2.30 to −0.49 for F.", "An imaginary frequency means that in r²SCAN+rVV10 the crystal would distort along that vibration. Moving the atoms along the vibration at 77i cm⁻¹ would lower the space group to C2."]}, "run_times": {"this_property": ["r²SCAN+rVV10 finite-difference Γ-point phonons with their ground state (11 atoms, 72 k-points): 25 s on 16 vCPUs (AMD EPYC).", "r²SCAN DFPT permittivity and Born charges with their ground state (11 atoms, 72 k-points, further k-points of its own for the field's response): 7 s on 16 vCPUs (AMD EPYC).", "Together these used 8.5 vCPU-minutes."]}}